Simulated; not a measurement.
{"formula": "ZrNi", "space_group": "Cmcm", "property": "surface energy and work function", "of": {"face": "(0 2 1)", "termination": "Ni, with Zr at 1.23 Å beneath it as cut"}, "method": {"name": "r²SCAN on a slab", "program": "dft", "known_error": "In our r²SCAN tests, work functions were 0.2 eV too low on average and up to 0.7 (37 faces of 16 crystals), and five elements' mean surface energies within 21% of measurement; compounds' are untested."}, "notes": ["The slab has no spin, so any moment that Ni would take up at the face is left out.", "The surface stress is rough: in our test on one face of a metal, it went from 0.8 to 1.9 N/m with the mesh and the thickness.", "The cut breaks 28.5 Zr–Ni (2.66 to 2.79 Å), 14.3 Zr–Zr (3.43 Å) and 4.8 Ni–Ni (2.62 Å) bonds per nm², for the two new faces together.", "The slab is bare and stoichiometric. A learned potential (PET-OMat) chose its cut and starting positions, from which r²SCAN relaxed it. A reconstruction may have been missed, and no other thickness was tried."], "structure": {"cell": {"a": 3.266, "b": 10.023, "c": 4.043}, "sites": [["Zr", "4c", 0, 0.1381, 0.25], ["Ni", "4c", 0, 0.4169, 0.25]], "relaxed_in": "r²SCAN", "starting_structure": "a measured one from the Crystallography Open Database", "slab": {"atoms": 20, "thickness_A": 15.7, "surface_cell": {"a": 3.27, "b": 6.64, "gamma": 104.2}}}, "values": {"surface_energy_J_per_m2": 2.4, "work_function_eV": 4.46, "tensile_surface_stress_averaged_over_directions_N_per_m": 0.7, "outer_atoms_move_out_from_slab_middle_A": {"Ni": -0.14}}, "ground_state": {"method": "r²SCAN", "program": "dft", "energy_above_hull_meV_per_atom": 0, "magnetic_order": "none"}, "run_times": {"this_property": ["The learned potential PET-OMat, first guess at the structure, which DFT may not use (4 atoms): 7 s on 4 vCPUs (AMD EPYC).", "The learned potential PET-OMat, screening and relaxations of candidate slabs, 3 runs (at most 112 atoms): from 32 s (1 face) to 82 s (12 faces) on 16 vCPUs, summing to 2.5 min.", "r²SCAN relaxation in a fixed cell (12 atoms, 108 k-points, cell with vacuum, 5 steps): 41 s on 4 vCPUs (Intel Xeon 6975P-C).", "r²SCAN relaxation in a fixed cell (20 atoms, 72 k-points, cell with vacuum, 4 steps): 29 s on 16 vCPUs (AMD EPYC).", "r²SCAN single point (12 atoms, 238 k-points, cell with vacuum): 28 s on 4 vCPUs (AMD EPYC 9R45).", "r²SCAN single point (20 atoms, 153 k-points, cell with vacuum): 29 s on 16 vCPUs (AMD EPYC).", "r²SCAN single point, 3 runs: from 71 s (16 atoms, 289 k-points, cell with vacuum) to 94 s (4 atoms, 3,094 k-points) on 4 vCPUs, summing to 4.2 min.", "r²SCAN single point (4 atoms, 17×17×17 k-mesh): 7 s on 16 vCPUs (AMD EPYC).", "r²SCAN relaxation in a fixed cell (16 atoms, 84 k-points, cell with vacuum, 5 steps): 2.5 min on 4 vCPUs (Intel Xeon Platinum 8488C).", "Together these used 90 vCPU-minutes.", "These runs were for 3 cuts of its faces together."]}}